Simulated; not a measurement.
{"formula": "Y4AsP3", "space_group": "Cmmm", "property": "relaxed structure and formation energy", "method": {"name": "r²SCAN", "program": "dft", "known_error": "On compounds other than oxides and halides in our tests, it missed measured formation enthalpies by 0.06 eV per atom and volumes by 1.6% on average. Its competing phases and elements may have used one too. Put on one zero, their energies agreed within 0.13 meV per atom in nine of ten, but about one magnetic run in fifty ended in another state."}, "notes": ["A learned potential took the relaxation's first steps, and DFT finished it. No distortion of lower symmetry was looked for, except any that an order of spins or orbitals brings, so the crystal may be unstable against one.", "The hull is built from a list of measured and predicted phases of these elements, in the same method. Most of those were relaxed by a learned potential and then loosely by DFT, which in a few left the potential's cell as it was.", "In our tests the cohesive energies of 22 transition metals missed by 0.4 eV per atom on average, and a compound carries its elements' errors in proportion.", "The states at the Fermi level are averaged over about 0.1 eV.", "A label such as Y1 counts that element's sites, in the structure's order.", "The formation energy is relative to hcp Y (ferromagnetic in r²SCAN, unlike the real metal; the moments lower that metal by about 40 meV per Y atom), black As (not its usual form) and black P (measured enthalpies usually start from red P or else from white P, which lies higher).", "Our list of phases has no other structure of this formula, so none was compared."], "structure": {"cell": {"a": 8.088, "b": 11.437, "c": 4.043}, "sites": [["Y", "4g", 0.2461, 0, 0], ["Y", "4j", 0, 0.2481, 0.5], ["As", "2c", 0.5, 0, 0.5], ["P", "2d", 0, 0, 0.5], ["P", "4e", 0.25, 0.25, 0]], "relaxed_in": "r²SCAN", "before_relaxation": {"source": "a calculated one from the Alexandria database", "space_group": "Cmmm", "cell": {"a": 8.087, "b": 11.431, "c": 4.041}, "sites": [["Y", "4g", 0.2454, 0, 0], ["Y", "4j", 0, 0.2477, 0.5], ["As", "2c", 0.5, 0, 0.5], ["P", "2d", 0, 0, 0.5], ["P", "4e", 0.25, 0.25, 0]]}}, "values": {"formation_energy_eV_per_atom": -1.854, "energy_above_hull_meV_per_atom": 4, "cohesive_energy_eV_per_atom": 5.54, "band_gap_eV": 0.0, "states_at_fermi_level_per_eV_per_atom": 0.07, "unenhanced_sommerfeld_coefficient_mJ_per_K2_per_mol_of_atoms": 0.17, "density_g_per_cm3": 4.65, "volume_Å3_per_atom": 23.38, "magnetic_order": "none", "dimensions_of_bonding": 3, "is_polar": false, "nearest_neighbours_Å": {"Y–P": 2.84, "Y–As": 2.88}, "neighbours": {"Y1": "4 P (2 at 2.84 and 2 at 2.86 Å) and 2 As at 2.88 Å [YP₄As₂ octahedron]", "Y2": "5 P (1 at 2.84 and 4 at 2.86 Å) and 1 As at 2.88 Å [YP₅As octahedron]", "As": "6 Y at 2.88 Å", "P1": "6 Y at 2.84 Å", "P2": "6 Y at 2.86 Å"}, "shortest_distances_of_other_pairs_Å": {"Y–Y": 3.98}, "lowest_mixture_of_other_formulas": [{"formula": "YP", "space_group": "Fm-3m", "share_of_atoms": 0.75, "formation_energy_eV_per_atom": -1.872, "structure_is_from": "the Materials Project"}, {"formula": "YAs", "space_group": "Fm-3m", "share_of_atoms": 0.25, "formation_energy_eV_per_atom": -1.816, "structure_is_from": "the Materials Project"}], "energy_above_that_mixture_meV_per_atom": 4}, "notes_on_the_results": {"notes": ["Through its 2 As and 4 P, Y1 shares edges with 12 Y, and corners with 6 Y (Y–P/As–Y 180°). Through its 1 As and 5 P, Y2 shares edges with 12 Y, and corners with 6 Y (Y–P/As–Y 180°).", "No lower state came from starting with parallel spins.", "It has no gap, as the valence and conduction bands overlap, by at least 0.54 eV."]}, "run_times": {"relaxation_and_ground_state": ["The learned potential PET-MAD, first guess at the structure, which DFT may not use (8 atoms): 13 s on 4 vCPUs (Intel Xeon).", "r²SCAN single point, 5 runs (8 atoms): from 9 s (180 k-points, light settings) to 19 s (432 k-points) on 4 vCPUs (AMD EPYC), summing to 66 s.", "r²SCAN relaxation (8 atoms, 224 k-points, 4 steps): 8 s on 16 vCPUs (AMD EPYC).", "r²SCAN single point with band energies, 2 runs (8 atoms, 240 k-points): 10 s (bands at 185 k-points) and 15 s (bands at 605 k-points) on 16 vCPUs (AMD EPYC).", "r²SCAN single point with band energies (8 atoms, 240 k-points, bands at 18 k-points): 11 s on 4 vCPUs (AMD EPYC).", "Together these used 15 vCPU-minutes."]}}